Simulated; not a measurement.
{"formula": "Sb2Te2Se", "space_group": "R-3m", "property": "Seebeck coefficient against doping and temperature", "of": {"carriers": "holes"}, "method": {"name": "Boltzmann equation at a constant relaxation time, on r²SCAN's bands with spin–orbit coupling and without rVV10", "program": "The DFT code and BoltzTraP2 26.3.1", "known_error": "In our tests on six undoped semimetals at 300 K, it had the wrong sign in four, and missed the measured coefficients by 9 to 177 μV/K. In our tests on 18 doped crystals with gaps under 1 eV in r²SCAN, it missed 76 measured coefficients by 24 μV/K in the median, and nine in ten by under 100. Our checks add no k-points between the lines that a note describes, so a value can occasionally be off by several times what they show, above all where many bands cross near an edge, as in a supercell."}, "notes": ["Each mass is that of one parabolic band with as many holes and the same conductivity or Seebeck coefficient. Those are of the holes alone, and count the undoped crystal's own among them.", "The values without an axis are for grains of all orientations side by side.", "While one sign of carrier conducts, the coefficient depends on how the relaxation time changes with energy, and not on its length. The second set of values has scattering in proportion to the density of states, which in doped crystals missed measurements by more, nearly always falling short, and sometimes had the wrong sign.", "The highest power factor is sought among the dopings of 10¹⁷ to 10²¹ per cm³ that give the coefficient the carriers' own sign, and leave the Fermi level within 0.5 eV of the gap.", "Doping only moves the Fermi level in the static crystal's bands, which is crude at 10²¹ per cm³. Phonon drag and polarons are left out, and whether the crystal can be so doped or so heated isn't calculated.", "The remaining notes are on the crystal's structure and ground state.", "The ground state's two gaps alone don't show whether spin–orbit coupling has inverted the bands.", "Without spin–orbit coupling, a narrow gap in r²SCAN+rVV10 of a compound of Sb, Te, Hg or Tl can be too wide as well as too narrow.", "With spin–orbit coupling a gap in r²SCAN+rVV10 is usually too narrow, unless the bands are inverted, so it needn't be nearer the real one than the gap without."], "caution": "Some of these results are doubtful; see the notes after them.", "values": {"net_doping_per_cm3": [1e+18, 1e+19, 1e+20, 1e+21], "seebeck_coefficient_microvolt_per_K": {"300 K": [201, 133, 126, 36], "600 K": [68, 268, 197, 77], "900 K": [30, 141, 245, 113]}, "seebeck_coefficient_with_scattering_by_density_of_states_microvolt_per_K": {"300 K": [89, 17, -8, -4], "600 K": [-4, 46, 11, 5], "900 K": [-26, -7, 28, 14]}, "seebeck_coefficient_by_axis_microvolt_per_K": {"a": {"300 K": [197, 134, 123, 37], "600 K": [29, 258, 195, 79], "900 K": [-5, 107, 242, 115]}, "c": {"300 K": [214, 131, 136, 33], "600 K": [273, 304, 204, 71], "900 K": [227, 289, 254, 109]}}, "conductivity_over_relaxation_time_1e18_per_ohm_m_s": {"300 K": [0.21, 1.4, 12, 76], "600 K": [0.63, 1.3, 10, 71], "900 K": [2.2, 2.4, 9.0, 65]}, "conductivity_over_relaxation_time_by_axis_1e18_per_ohm_m_s": {"a": {"300 K": [0.25, 1.7, 13, 85], "600 K": [0.8, 1.6, 12, 80], "900 K": [2.8, 2.9, 10, 73]}, "c": {"300 K": [0.14, 0.98, 8.3, 58], "600 K": [0.3, 0.91, 7.6, 53], "900 K": [1.0, 1.3, 6.6, 48]}}, "undoped_seebeck_coefficient_microvolt_per_K": {"300 K": -33, "600 K": 3, "900 K": 16}, "undoped_seebeck_coefficient_with_scattering_by_density_of_states_microvolt_per_K": {"300 K": -12, "600 K": -20, "900 K": -29}, "undoped_seebeck_coefficient_by_axis_microvolt_per_K": {"a": {"300 K": -66, "600 K": -35, "900 K": -18}, "c": {"300 K": 153, "600 K": 238, "900 K": 216}}, "undoped_conductivity_over_relaxation_time_1e18_per_ohm_m_s": {"300 K": 0.08, "600 K": 0.63, "900 K": 2.2}, "undoped_conductivity_over_relaxation_time_by_axis_1e18_per_ohm_m_s": {"a": {"300 K": 0.1, "600 K": 0.81, "900 K": 2.8}, "c": {"300 K": 0.036, "600 K": 0.26, "900 K": 0.98}}, "undoped_carriers_of_each_sign_per_cm3": {"300 K": 1.6e+17, "600 K": 2.2e+18, "900 K": 1e+19}, "fermi_level_below_the_valence_band_top_eV": {"300 K": [0.02, 0.11, 0.24, 0.44], "600 K": [-0.03, 0.05, 0.2, 0.42], "900 K": [-0.05, -0.02, 0.14, 0.39]}, "conductivity_mass_in_electron_masses": {"300 K": [0.14, 0.2, 0.24, 0.37], "600 K": [0.21, 0.23, 0.27, 0.4], "900 K": [0.29, 0.29, 0.32, 0.44]}, "seebeck_mass_in_electron_masses": {"300 K": [0.12, 0.24, 1.0, 1.2], "600 K": [0.44, 0.55, 1.0, 1.3], "900 K": [0.89, 0.92, 1.1, 1.4]}, "highest_power_factor_over_relaxation_time_1e10_W_per_m_K2_s": {"300 K": 20, "600 K": 51, "900 K": 86}, "doping_at_that_power_factor_per_cm3": {"300 K": 2e+20, "600 K": 3e+20, "900 K": 6e+20}, "seebeck_coefficient_at_that_power_factor_microvolt_per_K": {"300 K": 105, "600 K": 134, "900 K": 140}, "gap_of_these_bands_eV": 0.07}, "structure": {"cell": {"a": 4.199, "c": 30.501}, "sites": [["Sb", "6c", 0, 0, 0.3919], ["Te", "6c", 0, 0, 0.218], ["Se", "3a", 0, 0, 0]], "relaxed_in": "r²SCAN+rVV10", "starting_structure": "a measured one from the Crystallography Open Database"}, "ground_state": {"method": "r²SCAN+rVV10", "program": "dft", "energy_above_hull_meV_per_atom": 0, "magnetic_order": "none"}, "notes_on_the_results": {"notes": ["The undoped crystal's own electrons and holes change the coefficient by 10 μV/K or more up to 10¹⁸ per cm³ at 300 K, up to 10¹⁹ at 600 K and up to 10²⁰ at 900 K, and the second set's often at heavier doping and lower temperature too. Those values hang on the gap, and on giving electrons and holes the same relaxation time. r²SCAN usually makes a gap too narrow. HSE06 gives these bands a gap of 0.03 eV.", "The bands have a gap of 0.07 eV, against a gap of 0.21 eV without spin–orbit coupling. A narrow gap or an overlap can change much with the method, and these results with it.", "Within 0.3 eV of their top, the valence bands have maxima at Γ (one valley) and at a point near k = (0.25, 0, 1.11) (6 valleys, 0.25 eV lower). Here k is in the reciprocal axes of the conventional cell. Valleys with a barrier of under 15 meV between them count as one. Where two bands cross, the interpolation can make the crossing look like a valley.", "The sums count the calculated bands' states within 1.2 eV of the band edges, with BoltzTraP2's limit on the Fermi function's argument (fd._FD_XMAX) set to 60. For the second set, our script finds the mean squared velocity at each energy in bins of 0.005 meV, on up to eight randomly shifted k-meshes.", "BoltzTraP2 interpolated the bands from 938 k-points that symmetry leaves distinct, and misses further points near the edges by about 1 meV. The crystal's lattice planes lie up to 10.2 Å apart, so each k-point near a band edge was put on a line of 16 across the zone, at right angles to those planes. As a check, the sums were repeated with lines of half as many, and with a Fourier series that is smoother from one line to the next, and on a coarser mesh of the interpolated bands, each time with other random shifts. That changes the given tables of Seebeck coefficients and conductivities by 3% or less, with a coefficient's size taken as at least 86 μV/K and at most 500.", "The undoped values hang on the gap, and the coefficient above all on the assumption that electrons and holes have the same relaxation time. At 600 and 900 K the two sets disagree even in its sign, so the bands alone don't settle it.", "The remaining notes are on the crystal's structure and ground state.", "Learned potentials relaxed some other structures of this formula and put them higher, and DFT didn't calculate them, so one may still be lower."]}, "run_times": {"this_property": ["r²SCAN single point, 2 runs (5 atoms): 5 s (100 k-points) and 5 s (338 k-points) on 4 vCPUs (AMD EPYC).", "r²SCAN single point with band energies, 3 runs (5 atoms, 169 k-points): from 4 s (bands at 3 k-points) to 8 s (bands at 88 k-points) on 4 vCPUs (AMD EPYC), summing to 16 s.", "r²SCAN+SOC single point with band energies, 3 runs (5 atoms, 121 k-points): from 13 s (bands at 45 k-points) to 36 s (bands at 131 k-points) on 16 vCPUs (AMD EPYC), summing to 64 s.", "r²SCAN+SOC single point with band energies, 4 runs (5 atoms, 121 k-points): from 95 s (bands at 12 k-points) to 11 min (bands at 248 k-points) on 4 vCPUs (Intel Xeon), summing to 22 min.", "BoltzTraP2, band interpolation and Boltzmann transport, 4 runs (5 atoms, 5 bands): from 25 s to 63 s (both of those: 938 irreducible k-points) on 4 vCPUs (AMD EPYC), summing to 2.9 min.", "BoltzTraP2, band interpolation and search for valleys (5 atoms, 5 bands, 202 irreducible k-points): 14 s on 4 vCPUs (AMD EPYC).", "Together these used 2.0 vCPU-hours."]}}